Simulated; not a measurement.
{"formula": "SnTeSe", "space_group": "C2/m", "property": "refractive index and optical absorption", "method": {"name": "r²SCAN+rVV10 by independent particles, moved to HSE06's gap, without excitons, local fields, phonons or spin–orbit coupling", "program": "dft", "known_error": "In our tests on 54 crystals with direct gaps over 1.2 eV, it missed the refractive index measured below the gap by 3% on average, while Abbe numbers were about a quarter too high, and absorption near the edge was often only half the measured."}, "notes": ["Coordinates of k are in the reciprocal axes of the conventional cell."], "caution": "Some of these results are doubtful; see the notes after them.", "values": {"refractive_index_at_long_wavelengths": 3.82, "electronic_permittivity": 14.6, "refractive_index_at_589_nm": 3.83, "refractive_index_at_589_nm_by_polarisation": {"at 16° from a": 3.42, "along b": 4.02, "at 13° from c": 4.11}, "birefringence_at_long_wavelengths": 0.36, "birefringence_at_589_nm": 0.689, "abbe_number": null, "onset_of_direct_absorption_at_1_per_μm_eV": 0.71, "onset_above_band_gap_eV": 0.39, "onset_of_direct_absorption_at_10_per_μm_eV": 1.42, "direct_absorption_at_589_nm_per_μm": 36, "efficiency_of_an_ideal_solar_cell_0.5_μm_thick_by_direct_absorption_percent": 5.0}, "structure": {"cell": {"a": 14.709, "b": 3.996, "c": 6.862, "beta": 118.46}, "sites": [["Sn", "4i", 0.2519, 0, 0.2457], ["Te", "4i", 0.1119, 0, 0.4384], ["Se", "4i", 0.3684, 0, 0.0366]], "relaxed_in": "r²SCAN+rVV10", "starting_structure": "a calculated one from the Alexandria database"}, "ground_state": {"method": "r²SCAN+rVV10", "program": "dft", "energy_above_hull_meV_per_atom": 40, "magnetic_order": "none"}, "notes_on_the_results": {"notes": ["Every transition is moved up by 0.28 eV, which makes the least direct gap 0.50 eV, as in HSE06. The band gap in HSE06 is 0.32 eV, and without phonons nothing is absorbed between the two.", "The transition across r²SCAN+rVV10's least direct gap, at a point near k = (0.5, 0, −0.17), is weak: its Kane energy 2|p|²/m is 0.12 eV, as a mean over polarisations. The first transition at that point whose mean Kane energy is 1 eV or more lies 1.30 eV higher.", "Some polarisation reaches 1 per μm at 0.51 eV, and at 0.97 eV all of them do, a spread of 0.46 eV. The first polarisation lies along b and the last at 45° from c, 90° apart.", "Up to 8 eV, the mean ε₂, smoothed by 0.1 eV, has peaks of 12 at 2.1 eV and 18 at 4.8 eV.", "Light of 589 nm lies above the direct gap, so the index there is the real part of a complex one, which we haven't tested and which can change fast with the wavelength. The mean index doesn't rise from 656 nm to 486, where it is 3.93 and 3.09, so it has no Abbe number.", "Sunlight (AM1.5G) offers 68.8 mA/cm² above the band gap of 0.32 eV, of which a film 500 nm thick on a mirror, with no reflection at its front, absorbs 61.4 by direct transitions. With only the radiative loss of a perfect absorber with that gap, a film's efficiency would be 5.0%. That is as uncertain as the absorption near the edge.", "The shift exceeds the gap that it corrects, so the strength of the absorption near the edge is uncertain. Local fields would lower the index and the absorption most for light polarised perpendicular to its layers. In our tests on four layered semiconductors, that index less the one within the layers was 0.2 to 0.6 too high, so a large birefringence may be half the real one, and a small one many times too small or of the wrong sign. If p, d or f levels of Te form a band edge, spin–orbit coupling mixes them, which can brighten a weak or forbidden transition, though not one that parity forbids, and can shrink the spread between polarisations.", "Spin–orbit coupling, which is left out, narrows the band gap by 0.13 eV, but hardly changes the least direct one. A solar cell's efficiency could be far from this one.", "The onsets share the error of HSE06's gap. In our tests on 27 semiconductors to which it gave under 1 eV, HSE06 missed the measured gap by 0.2 eV on average.", "The remaining notes are on the crystal's structure and ground state.", "In r²SCAN+rVV10, a gap as narrow as this crystal's is often half the real one, or less.", "Spin–orbit coupling takes the ground state's density of states at the Fermi level from 0.00 to 0.06 per eV per atom."]}, "run_times": {"this_property": ["HSE06 single point with band energies, 3 runs (6 atoms, 108 k-points): from 19 s (bands at 10 k-points) to 25 s (bands at 11 k-points) on 16 vCPUs (AMD EPYC), summing to 68 s.", "r²SCAN+rVV10 single point with independent-particle optics (6 atoms, 384 k-points, 78 bands, k·p interpolation between the k-points): 29 s on 16 vCPUs (AMD EPYC).", "r²SCAN+rVV10 single point with independent-particle optics (6 atoms, 384 k-points, 1 k-point for the optics, 9 empty bands): 15 s on 16 vCPUs (AMD EPYC).", "Together these used 30 vCPU-minutes."]}}